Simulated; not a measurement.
{"formula": "EuSi2", "space_group": "P6/mmm", "property": "optical response and colour of a metal", "method": {"name": "r²SCAN", "program": "dft", "known_error": "In our tests on 21 metals, its reflectance near 633 nm missed the measured one by 4 percentage points in the median, but by 19 to 28 in copper, TiN and AuAl₂, and in an earlier test by 38 in VN."}, "notes": ["The spectrum is that of independent particles, without local fields or spin–orbit coupling. The free electrons' damping isn't calculated, but taken as 0.1 eV. The transitions between bands are smeared by 0.1 eV, and their lifetimes, which would smooth peaks and dips, are left out.", "A reflectance is a flat surface's at normal incidence, and the colour is that of its mirror reflection in daylight. They and ε are means over polarisations. The film is free-standing and has that mean ε, and the sunlight is AM1.5G. The sphere is far smaller than the wavelength, and a value for a range is a mean over photon energy.", "The lowest plasmon is taken as the first energy at which ε₁ rises through zero with an ε₂ under 2, or under 5 if that zero is sharp. The strongest peak of energy loss can lie far higher. Over 8 eV ε₁ often grazes zero, so the plasmon can be many eV wide, and another zero could have counted. Its energy hasn't been tested against measurement.", "The remaining notes are on the crystal's structure and ground state.", "A real form can lie above another if it is made at high pressure or temperature. DFT can also misrank two forms, as r²SCAN puts rutile above anatase, and hcp Co above bcc.", "r²SCAN puts Eu's filled 4f levels too high, which narrows the gap of a compound of divalent Eu or closes it, and its volume can be 5% too small. It also binds trivalent Eu too weakly, by about 0.6 eV for each Eu atom beyond its usual error, in our test against measurement.", "r²SCAN can choose the wrong magnetic order in a metal."], "caution": "Some of these results are doubtful; see the notes after them.", "values": {"unscreened_plasma_energy_of_free_electrons_eV": 3.28, "least_unscreened_plasma_energy_over_polarisations_eV": 2.52, "polarisation_of_plasmon_and_onset": "across c", "lowest_plasmon_eV": 14.64, "interband_onset_eV": null, "reflectance_percent": {"450 nm": 45, "550 nm": 66, "633 nm": 71, "650 nm": 72}, "permittivity_at_633_nm": {"ε1": -15, "ε2": 16}, "interband_ε2": {"0.5 eV": 73, "0.75 eV": 61, "1 eV": 57, "1.25 eV": 43, "1.5 eV": 33, "2 eV": 15, "3 eV": 7.9, "5 eV": 11}, "plasmonic_quality_−ε1/ε2_at_633_nm": 0.91, "colour_CIELAB": {"L*": 85, "a*": -2, "b*": 18, "C*": 18}, "sunlight_absorbed_by_an_opaque_piece_percent": 36, "daylight_through_a_10_nm_film_percent": 32, "width_of_hyperbolic_range_eV": 0.0, "absorption_of_a_small_sphere_in_water_um2_per_um3": {"400 to 700 nm": 24, "700 to 1350 nm": 3.4}, "mean_interband_ε2_from_800_to_2500_nm": 52}, "structure": {"cell": {"a": 4.057, "c": 4.286}, "sites": [["Eu", "1a", 0, 0, 0], ["Si", "2d", "1/3", "2/3", 0.5]], "relaxed_in": "r²SCAN", "starting_structure": "a calculated one from the Materials Project"}, "ground_state": {"method": "r²SCAN", "program": "dft", "energy_above_hull_meV_per_atom": 40, "magnetic_order": "antiferromagnetic"}, "notes_on_the_results": {"notes": ["The free electrons' plasma energy is 3.28 eV (3.6 across c and 2.5 along c). The plasmon is given for light polarised across c, where the crystal conducts best. That polarisation's ε₁ first rises through zero at 3.10 eV, but with an ε₂ of 9.9 that is too damped to count as a plasmon. The lowest zero that is sharp, or has little loss, is the plasmon at 14.64 eV.", "Up to 8 eV, the mean ε₂ of the transitions between bands has a local peak of 11 at 4.6 eV. For light polarised across c, the ε₂ of the transitions between bands is already over 1 at 0.3 eV, the lowest energy that is looked at, so no onset is given. A clear window, in which it stays under 1 just above the plasmon, is looked for only where the plasmon lies under 5 eV.", "At 633 nm, depending on the polarisation, it reflects 75% across c and 65% along c, a contrast of 10 points.", "Between 0.5 and 5 eV, a small sphere of it in water absorbs with its most prominent peak at 2.75 eV, where its cross-section for each volume is 38 μm² per μm³ and ε is −1.8 + 6.2i for the polarisation that absorbs most. The sphere's plasmon needs ε₁ near −3.5 and a small ε₂.", "From 4.42 eV to 5.88 eV, ε₁ is negative for one polarisation and positive for another, and that is the widest of several such stretches. But to count as hyperbolic it has to be larger in size than ε₂ in both, and no such range is 0.05 eV wide. Within that stretch it comes nearest at 4.92 eV, where ε is −4.0 + 12i across c and 3.1 + 9.2i along c.", "These are the figures of the magnetic order that is given, and can change much with that order. The plasma energy and colour can be far off if the moments are false. Its magnetic order, with its orbitals, has less symmetry than the structure, and so adds to any difference between polarisations. Domains, or warmth, would average that part out. r²SCAN misplaces the f levels of Eu, so the transitions from or to them are unreliable.", "The remaining notes are on the crystal's structure and ground state.", "The crystal lies 40 meV per atom above another structure of this formula, a measured one (COD 1527357) in space group I4_1/amd.", "A non-collinear magnetic order, of which none was calculated, is likely to be lower."]}, "run_times": {"this_property": ["r²SCAN single point with independent-particle optics (12 atoms, 1,024 k-points, 170 bands, k·p interpolation between the k-points, spin-polarised): 3.5 min on 16 vCPUs (AMD EPYC)."]}}